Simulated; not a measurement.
{"formula": "RbLaZnS3", "space_group": "Cmcm", "property": "orbital make-up of the electronic states", "method": {"name": "r²SCAN+rVV10, with Löwdin's projections of the states", "program": "our DFT code", "known_error": "In our tests on 61 crystals, our DFT code and VASP agreed within 0.05 eV on a centre and 1 point on a share nine times in ten, but another choice of orbitals often changes a share by 10 to 60% of itself, and typically moves a centre by 0.1 eV, or by 0.3 for an early metal's d and 0.7 for a metal's p."}, "notes": ["Our DFT code projects the states on free atoms' orbitals, made orthogonal by Löwdin's method, and our own script averages over energy, so counts and shares are approximate.", "A shell's centre is the mean energy of the middle 80% of its filled states, over all its element's atoms, and its marks are the means around their 10% and 90% points. Its count includes its share of the bonds, so a formally empty shell has one too.", "In our tests against measurement (in arXiv:1505.05245 and arXiv:2007.11150), r²SCAN put the d states of Zn and Cd 1.6 to 3.2 eV too high.", "Energies are from the valence-band top, and states are counted down to −12 eV, or −17 for Rb 4p, La 5d, Zn 3d and S 3p. A shell may have gaps between its marks, so its centre is a mean and needn't be a level. Weight in a distant band can pull a mark far out, and the centre too.", "The shares of the highest filled and the lowest empty state are means over any states that are degenerate with them. Those within 0.3 eV can differ, since a flatter band nearby can outweigh that state.", "The rest of the states lies in shells that aren't named, such as most elements' outer s, or in no orbital, as between the atoms. At the lowest empty state it is so large that the named shells are a poor description. Most metals' empty p shells aren't projected on, so their neighbours' counts and shares take in part of that weight.", "The d shell of La is wide enough to take in part of the neighbours' states, so its weight in the filled states can be too high.", "The f shell of La is empty in the free atom, so its count is mixed in from other states, and its weight in the filled states depends much on the projection.", "r²SCAN puts the empty f levels of La too low, so their share of the lowest empty states can be too high.", "These states are calculated without spin–orbit coupling, which would split Rb 4p.", "The remaining notes are on the crystal's structure and ground state.", "The gap in r²SCAN+rVV10 is typically 20 to 30% too narrow, by our tests."], "values": {"filled_shells": {"Rb 4p": {"electrons_per_atom": 6.0, "centre_eV": -9.72, "lower_mark_eV": -9.9, "upper_mark_eV": -9.6}, "La 5d": {"electrons_per_atom": 1.8, "centre_eV": null, "lower_mark_eV": null, "upper_mark_eV": -0.8}, "La 4f": {"electrons_per_atom": 0.2, "centre_eV": -0.72, "lower_mark_eV": -4.3, "upper_mark_eV": -0.1}, "Zn 3d": {"electrons_per_atom": 10.0, "centre_eV": -5.86, "lower_mark_eV": -6.0, "upper_mark_eV": -5.6}, "S 3p": {"electrons_per_atom": 5.0, "centre_eV": -1.31, "lower_mark_eV": -3.4, "upper_mark_eV": -0.2}}, "shares_within_0.3_eV_of_the_valence_band_top_percent": {"S 3p": 90, "La 4f": 4, "Zn 3d": 2, "La 5d": 1, "the rest": 3}, "shares_within_0.3_eV_of_the_conduction_band_bottom_percent": {"La 5d": 45, "S 3p": 13, "La 4f": 5, "the rest": 38}, "shares_of_the_highest_filled_state_percent": {"S 3p": 90, "La 4f": 6, "Zn 3d": 2, "the rest": 2}, "shares_of_the_lowest_empty_state_percent": {"La 5d": 27, "S 3p": 9, "the rest": 64}}, "structure": {"cell": {"a": 4.162, "b": 14.308, "c": 11.105}, "sites": [["Rb", "4c", 0, 0.2588, 0.25], ["La", "4a", 0, 0, 0], ["Zn", "4c", 0, 0.5401, 0.25], ["S", "4c", 0, 0.9438, 0.25], ["S", "8f", 0, 0.3746, 0.5748]], "relaxed_in": "r²SCAN+rVV10", "starting_structure": "a calculated one from the Alexandria database"}, "ground_state": {"method": "r²SCAN+rVV10", "program": "our DFT code", "energy_above_hull_meV_per_atom": 29, "magnetic_order": "none"}, "notes_on_the_results": {"notes": ["Part of La 5d lies far down, among the s bands, which pull its lower mark down to −11.3 eV, and can pull its centre too, which comes out at −3.00 eV, so neither is given as a value.", "The highest energy at which Rb 4p holds most of the states is −9.56 eV, and the next band begins 3.50 eV above that."]}, "run_times": {"this_property": ["Our DFT code, r²SCAN+rVV10 single point with density of states (12 atoms, 147 k-points, 980-point k-mesh for the density of states): 42 s on 16 vCPUs (Intel Xeon)."]}}